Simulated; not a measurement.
{"step": "Pt(CH3)2(CO)2* → Pt(CH3)2(CO)* + CO*", "covered_by": "Pt*, 28 in the cell, or 17.7 a nm²", "face": "PtSi(011)", "about": "Part of a network of reactions for the thermal atomic layer deposition of PtSi on itself. The slab was cut from the crystal at rev-vdW-DF2's lattice (a = 5.657, b = 3.626, c = 5.967 Å), and is 8.2 Å thick, with its lowest 50% of atoms held and Si outermost. In rev-vdW-DF2 it had the lowest surface energy of 37 endings of 9 low-index faces that aren't polar, each in its smallest cell, at chemical potentials midway between those of the film's equilibria with its two neighbouring solids. In rev-vdW-DF2's tests of this slab with Cl, CO and an adatom, a finer k-mesh than the energies' moved an energy of adsorption by up to 0.02 eV (1.4%), and more held layers by 0.11 eV (9.7%), where the percentages are of those energies' mean size.", "method": "Plane-wave PAW DFT in our DFT code. rev-vdW-DF2 made the structures and vibrations, from starts that learned potentials proposed, and r²SCAN+rVV10, optB88-vdW and RPBE are single points on those structures. optB88-vdW is close kin to rev-vdW-DF2, so their agreement shows little. RPBE has no dispersion, so it binds large fragments too weakly, to the slab and to each other. A star marks what is adsorbed. Energies are electronic, with no zero-point energy unless they say so. PET-MAD ran with D3 dispersion. The slab is Pt48Si48, with its lowest 48 atoms held, in a cell of 1.58 nm² by 27.5 Å, with a dipole correction. Its k-mesh is 2×2 shifted for structures and 2×2 shifted for energies, which are extrapolated from a Gaussian smearing of 0.2 eV. Each energy had a search for lower electronic states. rev-vdW-DF2's also tested for a magnet, and the other methods have spin only where it found one. In a bond or a structure the slab's atoms are marked (s) and the layer's (l), and z is from the slab's highest atom under the layer alone. Atoms count as bonded within 1.22 times the sum of their covalent radii plus 0.1 Å, and hollows of different stacking aren't told apart. Wavenumbers are with the slab held still, so by the reduced mass the stretch of a bond to one of its atoms is too low, by up to about half where that atom is much the lighter. The layer is held still too, so the stretch of a heavy atom's bond to one of its light atoms can be several times too low. The layer serves as the surface. Its atoms stay near their places in the lowest arrangement found in which all touch the slab, and none of the slab's moves by over about 1.8 Å. Each energy is taken against that layer alone. Whatever the equation names is added to the whole layer. Whether such a layer would form, or last at a process's temperature, isn't tested here. Each reactant and product is at its lowest found, in a cell of its own with the whole layer.", "the_layer_alone_in_rev-vdW-DF2": {"copies_by_their_bonds": {"Pt to 1 Si": 14, "Pt to 1 Pt and 2 Si": 4, "Pt to 2 Pt and 1 Si": 4, "Pt to 1 Pt and 1 Si": 4, "Pt to 3 Pt and 2 Si": 2}, "contacts_of_bonding_length_between_copies": {"Pt–Pt": 84}, "it_rebuilds_the_face": "It moves atoms of the slab by up to about 1.1 Å."}, "search": "The learned potential PET-MAD began 18 scans and 40 guesses with the bonds half made, and refined the lowest. DFT tried 3 of its lowest paths, and a lower one may exist. Moves between sites are taken to be faster than the step.", "known_errors": ["Against 15 barriers of small molecules on Ru, Rh, Ir and NiAl, derived from measurements (three are those of functionals that match molecular beams, one of them RPBE), the mean absolute error was 0.41 eV (46% of the mean size) in rev-vdW-DF2, 0.50 (55%) in r²SCAN+rVV10, 0.35 (39%) in optB88-vdW and 0.16 (18%) in RPBE. On average rev-vdW-DF2 put the 7 from the gas 0.56 eV (77%) too low, the 5 splittings on the surface 0.29 eV (31%) too low and the 3 recombinations 0.28 eV (22%) too high. In rev-vdW-DF2, 29 differences between them of over 0.2 eV (0.87 on average) were 58% off, and 86% had the right sign. So rev-vdW-DF2 missed our pass mark (0.2 eV and 25%, with differences under 50% off and 85% right in sign). RPBE met it. Trends between faces are barely tested. No measured case had a halogen, a precursor or a large ligand, or was on Mo or a silicide.", "In all 26 whole reactions that were checked against tabulated enthalpies (of metal halides, carbonyls and RuO₄), all four methods put the way from the gaseous precursor to the film too far uphill, by a mean 1.6 to 1.9 eV a molecule (47% to 57% of the mean size). Their spread doesn't show this error, and how it's shared among the steps is unknown.", "That check is of clean faces. Among spectators only two values were checked, water's binding among O on Ru and CO's barrier to burning among O on Rh (with 0.44 of a layer, against the measured 0.5), and the mean absolute error was 0.18 eV (20% of the mean size) in rev-vdW-DF2, 0.33 (37%) in r²SCAN+rVV10, 0.18 (21%) in optB88-vdW and 0.27 (30%) in RPBE. These are too few for a pass.", "A lower arrangement may exist. A fragment that is no step's reactant has seldom had such a start.", "Of 161 random states and tops on covered faces, a search twice as long from another seed found one lower by over 0.1 eV for 29 (18%), by 1.12 eV at most, and only a higher one for 25. It found one for 1 of the 2 that had none.", "In 14 random cases with no spin in the narrower cells, VASP's r²SCAN+rVV10 gave the saddles' heights over their two ends within 0.008 eV of this program's on average (1.0% of their mean size), and 0.04 eV at worst."], "outcome": "The top is a saddle that was converged on DFT's forces, with a negative curvature along its mode. DFT relaxations from its two sides gave the structures before and after it. Those could stop at 0.05 eV/Å, so either may be a shelf and no true minimum.", "top_above_the_reactants_eV": {"covered": {"rev-vdW-DF2": 0.1, "r²SCAN+rVV10": 0.08, "optB88-vdW": 0.11, "RPBE": 0.1, "range": "0.03 eV, of values near zero (0.03 eV without RPBE)"}}, "top_above_the_free_molecule_eV": {"covered": {"rev-vdW-DF2": -2.39, "r²SCAN+rVV10": -2.67, "optB88-vdW": -2.38, "RPBE": -0.69, "range": "1.98 eV, 97% of their mean size (0.29 eV without RPBE)", "signs": "agree"}, "clean": {"rev-vdW-DF2": -0.83, "r²SCAN+rVV10": -1.23, "optB88-vdW": -0.83, "RPBE": 0.42}}, "rise_of_the_top_from_the_clean_face_eV": {"rev-vdW-DF2": -1.56, "r²SCAN+rVV10": -1.44, "optB88-vdW": -1.55, "RPBE": -1.11, "range": "0.45 eV, 32% of their mean size (0.12 eV without RPBE)", "signs": "agree"}, "rates": {"about": "By transition-state theory, at kT/h over the highest in free energy of the top and the two sides, with no tunnelling, diffusion or count of equivalent paths. Where two fragments meet, a constant is per site, and is to be multiplied by both coverages. The adsorbate's atoms vibrate harmonically on a rigid slab, with imaginary modes and those under 50 cm⁻¹ raised to that, which understates the entropy of what is loosely bound. They leave out the layer's own vibrations and the entropy of its arrangements. The products apart have no energy here, so no rise to them is counted.", "°C": [200, 300, 400], "forward": {"rev-vdW-DF2_zero_point_change_to_the_top_eV": -0.02, "rev-vdW-DF2_prefactor_over_the_top_at_300_°C_per_s": "4.3e+12", "log10_rate_constant_per_s": {"rev-vdW-DF2": [11.7, 11.9, 12.0], "r²SCAN+rVV10": [11.9, 12.1, 12.2], "optB88-vdW": [11.6, 11.8, 12.0], "RPBE": [11.7, 11.9, 12.0], "range": [0.3, 0.3, 0.2], "range_without_RPBE": [0.3, 0.3, 0.2]}}, "from_the_gas": {"about": "Of an ideal gas that is trapped at every collision, and then either leaves or takes this step, on 15 sites a nm².", "collisions_per_site_and_s_at_10_Pa": [4800.0, 4400.0, 4000.0], "log10_chance_per_collision": {"rev-vdW-DF2": [0.0, 0.0, 0.0], "r²SCAN+rVV10": [0.0, 0.0, 0.0], "optB88-vdW": [0.0, 0.0, 0.0], "RPBE": [-0.1, -0.7, -1.3], "range": [0.1, 0.7, 1.3], "range_without_RPBE": [0.0, 0.0, 0.0]}}}, "in_rev-vdW-DF2": {"apart": {"Pt(CH3)2(CO)2*": "Pt to 4 Pt; C to 1 Pt (×2)"}, "along_the_path": {"before": {"eV_against_the_top_on_the_structures_mesh": -0.09, "parting_Pt1–C12_Å": 2.09, "bonded": "Pt to 4 Pt; C to 1 Pt (×2)"}, "top": {"eV_against_the_top_on_the_structures_mesh": 0.0, "parting_Pt1–C12_Å": 2.48, "bonded": "Pt to 4 Pt; C to 1 Pt (×2)"}, "after": {"eV_against_the_top_on_the_structures_mesh": -0.08, "parting_Pt1–C12_Å": 3.18, "bonded": "Pt to 4 Pt; C to 1 Pt (×2)"}}, "at_the_top": {"bonds_to_the_slab_Å": {"Pt1–Pt(l)": [2.78, 2.78, 2.86, 2.91], "C10–Pt(l)": [2.01], "C12–Pt(l)": [1.88]}, "own_bonds_Å": {"Pt1–C2": 2.1, "Pt1–C6": 2.13, "Pt1–C10": 2.01, "C10–O11": 1.18, "Pt1–C12": 2.48, "C12–O13": 1.16}, "bader_charge_e": 0.01, "bader_charges_e": {"Pt1": 0.3, "C2": -0.09, "C6": -0.1, "C10": 0.93, "O11": -1.08, "C12": 0.96, "O13": -1.08}, "work_function_eV": {"the_layer_alone": 5.58, "with_it": 5.42}, "wavenumbers_cm-1": "108i 52 57 71 78 90 101 119 133 168 192 243 245 264 389 390 445 467 484 495 544 780 820 831 837 1182 1207 1394 1402 1408 1418 1811 1936 2948 2956 3043 3055 3073 3078", "structure_Å": "Pt1 0.00 0.00 3.26; C2 1.04 -0.48 5.03; H3 1.42 0.46 5.44; H4 1.86 -1.16 4.75; H5 0.36 -0.97 5.74; C6 -1.47 0.73 4.61; H7 -2.10 -0.12 4.88; H8 -0.97 1.15 5.50; H9 -2.05 1.51 4.10; C10 0.60 1.92 3.27; O11 1.06 2.65 4.07; C12 -1.00 -2.24 3.60; O13 -1.74 -2.50 4.46; Pt(l) 0.09 2.19 1.35; Pt(l) 0.23 -2.56 2.21; Pt(l) -2.01 0.55 1.30; Pt(l) 2.30 -0.79 1.91"}}, "doubts": ["Some of these results are doubtful; see the notes after them."], "notes_on_the_results": {"doubts": ["In rev-vdW-DF2 2 of 5 starts of Pt(CH3)2(CO)2* didn't stay as they were. The lowest of those became Pt(CH3)2(CO)* + CO*, 0.52 eV below the given state, which may be short-lived.", "On PET-MAD 32 of 112 starts of Pt(CH3)2(CO)2* broke up, so it may split as it lands. Its state is only the lowest that stayed whole."]}, "run_times": ["a search for a fragment's layers with the learned potential PET-MAD (128 atoms): 9,086 s on 16 vCPUs (AMD EPYC).", "anneals by molecular dynamics, and relaxations with a learned potential, and not DFT (124 atoms): 121 s on one shared H100.", "relaxations with a learned potential, and not DFT (124 atoms): 1 s on one shared H100.", "rev-vdW-DF2 relaxation of a slab in our DFT code, 5 runs (124 atoms): 249 to 484 s each on 16 vCPUs (AMD EPYC, Intel Xeon).", "rev-vdW-DF2 single point on a slab in our DFT code, with a search for lower electronic states, 4 runs (124 to 137 atoms): 82 to 1,051 s each on 16 vCPUs (AMD EPYC, Intel Xeon).", "a search for a fragment's poses with the learned potential PET-MAD (137 atoms): 2,785 s on 16 vCPUs (Intel Xeon).", "a search for a step's saddles with the learned potential PET-MAD (137 atoms): 1,245 s on 16 vCPUs (AMD EPYC).", "rev-vdW-DF2 search for a saddle and its ends in our DFT code, with the learned potential PET-MAD choosing the steps (137 atoms): 4,012 s on 16 vCPUs (Intel Xeon).", "r²SCAN+rVV10 single point on a slab in our DFT code, with a search for lower electronic states, 2 runs (124 to 137 atoms): 272 to 641 s each on 16 vCPUs (AMD EPYC, Intel Xeon).", "optB88-vdW single point on a slab in our DFT code, with a search for lower electronic states, 2 runs (124 to 137 atoms): 115 to 150 s each on 16 vCPUs (Intel Xeon).", "RPBE single point on a slab in our DFT code, with a search for lower electronic states, 2 runs (124 to 137 atoms): 54 to 66 s each on 16 vCPUs (AMD EPYC, Intel Xeon).", "rev-vdW-DF2 force constants of an adsorbate by finite differences in our DFT code, 3 runs (137 atoms): 755 to 2,076 s each on 16 vCPUs (AMD EPYC, Intel Xeon)."]}